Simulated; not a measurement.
{"formula": "V2O3(SO4)2", "space_group": "P2_1/c", "property": "effective masses", "method": {"name": "r²SCAN without spin–orbit coupling or phonons, as the bare bands' conductivity masses, averaged over each edge's carriers at 300 K", "program": "The DFT code and BoltzTraP2 26.3.1"}, "notes": ["A carrier's mass is the harmonic mean over directions.", "The distance to the next band is the least at one k-point, among the states within 0.1 eV of the edge.", "A density-of-states mass gives the effective density of states at 300 K, and can lie under the conductivity mass where a band isn't parabolic.", "Values are capped at 50 mₑ. A heavier mass is only rough, and the interpolation's noise can make it far too light.", "Coordinates of k are in the reciprocal axes of the conventional cell.", "The remaining notes are on the crystal's structure and ground state.", "In our tests on thirteen oxides of pentavalent V, the gap in r²SCAN was from 13% narrower than the measured one to 30% wider, and more often wider."], "caution": "Some of these results are doubtful; see the notes after them.", "values": {"electron_mass_mₑ": 20, "electron_masses_by_direction_mₑ": {"along [101]": 13, "along b": 23, "at 2° from [10−1]": 37}, "electron_density_of_states_mass_mₑ": 12, "effective_density_of_conduction_states_at_300_K_per_cm3": 1.1e+21, "conduction_bottom_at": "Γ", "distance_to_the_next_conduction_band_eV": 0.0, "hole_mass_mₑ": 9.2, "hole_masses_by_direction_mₑ": {"along c": 4.0, "along b": 17, "normal to the bc plane": "over 50"}, "hole_density_of_states_mass_mₑ": 9.0, "effective_density_of_valence_states_at_300_K_per_cm3": 6.7e+20, "valence_top_at": "zone-boundary point k = (0.5, 0, 0)", "distance_to_the_next_valence_band_eV": 0.0}, "structure": {"cell": {"a": 9.889, "b": 9.01, "c": 9.525, "beta": 105.18}, "sites": [["V", "4e", 0.1689, 0.1292, 0.3582], ["V", "4e", 0.3221, 0.6253, 0.1219], ["S", "4e", 0.0265, 0.7146, 0.927], ["S", "4e", 0.3971, 0.5755, 0.7889], ["O", "4e", 0.0034, 0.5716, 0.8562], ["O", "4e", 0.025, 0.1598, 0.174], ["O", "4e", 0.042, 0.2297, 0.4518], ["O", "4e", 0.1785, 0.7448, 0.9897], ["O", "4e", 0.2507, 0.5153, 0.7484], ["O", "4e", 0.254, 0.6089, 0.2506], ["O", "4e", 0.2586, 0.0374, 0.5207], ["O", "4e", 0.2673, 0.2373, 0.8543], ["O", "4e", 0.409, 0.6773, 0.6701], ["O", "4e", 0.4307, 0.6481, 0.9292], ["O", "4e", 0.4923, 0.0506, 0.2834]], "relaxed_in": "r²SCAN", "starting_structure": "a measured one from the Crystallography Open Database"}, "ground_state": {"method": "r²SCAN", "program": "dft", "energy_above_hull_meV_per_atom": 0, "magnetic_order": "none"}, "notes_on_the_results": {"notes": ["The valence band comes within 0.02 eV of its top at Γ too.", "Holes, whose edge lies at the zone-boundary point k = (0.5, 0, 0): 3.98 mₑ along c, 16.6 along b and 64 normal to the bc plane, with a harmonic mean of 9.17. Their band comes within 0.02 eV of that edge at Γ, where the gap counts as direct. Their density-of-states mass, with all bands and valleys, is 8.96 mₑ. At the edge's own wavevector, the next band lies 0.08 eV lower. Among the states within 0.1 eV of the edge, that vertical distance falls to zero."], "on_the_method": {"known_error": "We have no test on bands as narrow as its electrons' and holes', whose masses depend strongly on the functional, and whose real carriers often hop as small polarons."}}, "run_times": {"this_property": ["r²SCAN single point with band energies, 5 runs (60 atoms, 18 k-points): from 14 s (bands at 1 k-point) to 2.5 min (bands at 320 k-points) on 16 vCPUs (AMD EPYC), summing to 7.7 min.", "BoltzTraP2, band interpolation and Boltzmann transport (60 atoms, 24 bands, 155 irreducible k-points): 5 s on 4 vCPUs (Intel Xeon).", "Together these used 2.0 vCPU-hours."]}}